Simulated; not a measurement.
{"formula": "C10H18Cu3N4O16P4", "space_group": "P-1", "property": "magnetic ordering temperature, exchange couplings and magnons", "method": {"name": "r²SCAN+rVV10 fit to collinear orders' energies, with a classical Monte Carlo", "program": "The DFT code and UppASD 6.0.2", "known_error": "Our tests had too few crystals with such spins to give its error."}, "notes": ["These values belong to the calculated collinear order, which may well not be the real one, and another order would have others.", "The couplings are from the energies of collinear orders, with the relaxed crystal held. 26 runs were made, in cells of up to 110 atoms. The k-meshes have 12 to 36 points.", "This fit gave KCuF₃ five times its measured temperature, so with spins on Cu its temperatures may be far too high.", "The Curie–Weiss temperature is much rougher than an ordering temperature, and can have the wrong sign where couplings compete.", "A coupling's neighbours are the number of such pairs that an atom of its first site has, on average.", "With the same couplings, quantum spins S would have mean-field and Curie–Weiss temperatures (S + 1)/S times as large as these classical ones.", "An element's sites are numbered as they come in the structure.", "The remaining notes are on the crystal's structure and ground state.", "r²SCAN binds monovalent Cu in oxides too weakly against divalent Cu and the metal, by about 0.1 eV for each Cu atom in our test against measurement. So it makes Cu₂O unstable against CuO and Cu, though the real one is stable.", "Without a U, the gap in r²SCAN+rVV10 of a compound with moments on an open d shell can be several times too narrow.", "r²SCAN+rVV10 can choose the wrong magnetic order, or give one to a crystal that really has none."], "caution": "Some of these results are doubtful; see the notes after them.", "values": {"curie_temperature_K": 12, "mean_field_temperature_K": 37, "curie_weiss_temperature_K": -34, "model_keeps_the_order": true, "magnon_bandwidth_meV": 26, "mean_spins_with_what_they_induce_μB": {"Cu1": 1.0, "Cu2": 1.0}, "chief_couplings": [{"pair": "Cu2–Cu2", "distance_Å": 4.36, "neighbours": 1, "spins": "parallel", "J_meV": 0.3}, {"pair": "Cu2–Cu2", "distance_Å": 4.69, "neighbours": 1, "spins": "parallel", "J_meV": 0.25}, {"pair": "Cu2–Cu2", "distance_Å": 8.14, "neighbours": 2, "spins": "parallel", "J_meV": -0.11}, {"pair": "Cu1–Cu2", "distance_Å": 4.97, "neighbours": 2, "spins": "opposed", "J_meV": -0.92}, {"pair": "Cu1–Cu2", "distance_Å": 6.0, "neighbours": 2, "spins": "opposed", "J_meV": -1.32}, {"pair": "Cu1–Cu2", "distance_Å": 6.25, "neighbours": 2, "spins": "opposed", "J_meV": -4.47}]}, "structure": {"cell": {"a": 7.274, "b": 8.136, "c": 9.509, "alpha": 105.23, "beta": 107.3, "gamma": 100.9}, "sites": [["N", "2i", 0.143, 0.4171, 0.9035], ["N", "2i", 0.2704, 0.6326, 0.8377], ["H", "2i", -0.0199, 0.0033, 0.6933], ["H", "2i", 0.0438, 0.5655, 0.6126], ["H", "2i", 0.1119, 0.724, 0.3116], ["H", "2i", 0.1266, 0.3387, 0.971], ["H", "2i", 0.2138, 0.0575, 0.7314], ["H", "2i", 0.3081, 0.5825, 0.5223], ["H", "2i", 0.3108, 0.8918, 0.8476], ["H", "2i", 0.4085, 0.6232, 0.0679], ["H", "2i", 0.4755, 0.1539, 0.0379], ["Cu", "1a", 0, 0, 0], ["Cu", "2i", 0.4188, 0.2455, 0.5675], ["C", "2i", 0.0192, 0.3891, 0.7537], ["C", "2i", 0.0981, 0.5267, 0.7129], ["C", "2i", 0.2932, 0.5649, 0.9527], ["C", "2i", 0.4006, 0.7989, 0.8493], ["C", "2i", 0.4841, 0.7833, 0.718], ["P", "2i", 0.3357, 0.3491, 0.2735], ["P", "2i", 0.3786, 0.9907, 0.2633], ["O", "2i", 0.1111, 0.032, 0.7751], ["O", "2i", 0.1539, 0.2487, 0.1225], ["O", "2i", 0.2137, 0.9098, 0.1015], ["O", "2i", 0.2933, 0.3667, 0.4254], ["O", "2i", 0.2953, 0.0212, 0.3959], ["O", "2i", 0.3286, 0.7122, 0.5655], ["O", "2i", 0.4345, 0.5296, 0.2682], ["O", "2i", 0.4723, 0.1198, 0.7179]], "relaxed_in": "r²SCAN+rVV10", "starting_structure": "a measured one from the Crystallography Open Database"}, "ground_state": {"method": "r²SCAN+rVV10", "program": "dft", "energy_above_hull_meV_per_atom": 209, "magnetic_order": "ferrimagnetic", "kind_of_order_is_decided_in_this_method": false}, "notes_on_the_results": {"notes": ["They are fitted to E = −Σ J e·e over pairs of unit vectors, so a positive J favours parallel spins. There are 15 couplings, out to 8.1 Å, which take in those of longer bonds. Of the couplings, 9 are too small to tell from none, and taken as none. The fit misses the energies by 0.01 meV per spin, where those energies span 9.0 meV per spin.", "All of one atom's couplings add up to: Cu1 +13.4, Cu2 +7.04 meV. In such a sum each counts as positive where it favours this order. In the model, parallel spins lie 8.9 meV per spin above this order, with the structure held.", "In the model this order is stable against every small turn, so no spiral, canting or other order lies lower.", "In one direction its order has next to no stiffness, since its layers or chains are hardly coupled or since couplings cancel, and a lone layer or chain of such spins never quite orders. So the Monte Carlo's figure is only an estimate: the temperature at which the order spreads across the finite sample that was simulated, or across one of its layers. Whether and where the real crystal orders would depend on its anisotropy and on quantum fluctuations, which are left out. In a ferrimagnet the Curie–Weiss temperature describes only the susceptibility far above the transition, and says little about the transition itself.", "The magnons are from linear spin-wave theory without anisotropy, and some spins twist almost freely, at least in one direction, so no stiffness is given for the long waves.", "The remaining notes are on the crystal's structure and ground state.", "The magnetic order is undecided, since the lowest states are too close to rank with confidence."]}, "run_times": {"this_property": ["r²SCAN+rVV10 single point, 26 runs (spin-polarised): from 20 s to 54 s (both of those: 110 atoms, 12 k-points) on 16 vCPUs (AMD EPYC), summing to 12 min.", "UppASD, classical Heisenberg Monte Carlo temperature scan with the model's ground state and spin waves (3 spins and 10 couplings per cell, supercells of some thousands of spins): 32 s on 16 vCPUs (AMD EPYC).", "Together these used 3.3 vCPU-hours."]}}